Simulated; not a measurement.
{"formula": "Zn2GaAl4", "space_group": "R-3m", "property": "optical response and colour of a metal", "method": {"name": "r²SCAN", "program": "dft", "known_error": "In our tests on 21 metals, its reflectance near 633 nm missed the measured one by 4 percentage points in the median, but by 19 to 28 in copper, TiN and AuAl₂, and in an earlier test by 38 in VN."}, "notes": ["The spectrum is that of independent particles, without local fields or spin–orbit coupling. The free electrons' damping isn't calculated, but taken as 0.1 eV. The transitions between bands are smeared by 0.1 eV, and their lifetimes, which would smooth peaks and dips, are left out.", "A reflectance is a flat surface's at normal incidence, and the colour is that of its mirror reflection in daylight. They and ε are means over polarisations. The film is free-standing and has that mean ε, and the sunlight is AM1.5G. The sphere is far smaller than the wavelength, and a value for a range is a mean over photon energy. The dip is the lowest clear local minimum from 390 to 750 nm, and its place is only rough.", "The lowest plasmon is taken as the first energy at which ε₁ rises through zero with an ε₂ under 2, or under 5 if that zero is sharp. The strongest peak of energy loss can lie far higher. Over 8 eV ε₁ often grazes zero, so the plasmon can be many eV wide, and another zero could have counted. Its energy hasn't been tested against measurement."], "values": {"unscreened_plasma_energy_of_free_electrons_eV": 10.56, "least_unscreened_plasma_energy_over_polarisations_eV": 10.39, "polarisation_of_plasmon_and_onset": "none, as they are those of the mean ε", "lowest_plasmon_eV": 14.87, "interband_onset_eV": null, "reflectance_percent": {"450 nm": 89, "550 nm": 89, "633 nm": 86, "650 nm": 85}, "permittivity_at_633_nm": {"ε1": -50, "ε2": 34}, "dip_in_reflectance": {"wavelength_nm": 680, "reflectance_percent": 85}, "interband_ε2": {"0.5 eV": 197, "0.75 eV": 92, "1 eV": 50, "1.25 eV": 42, "1.5 eV": 37, "2 eV": 31, "3 eV": 7.9, "5 eV": 1.3}, "plasmonic_quality_−ε1/ε2_at_633_nm": 1.4, "colour_CIELAB": {"L*": 95, "a*": -1, "b*": -1, "C*": 1}, "sunlight_absorbed_by_an_opaque_piece_percent": 11, "daylight_through_a_10_nm_film_percent": 7, "width_of_hyperbolic_range_eV": 0.0, "absorption_of_a_small_sphere_in_water_um2_per_um3": {"400 to 700 nm": 3.1, "700 to 1350 nm": 0.95}, "mean_interband_ε2_from_800_to_2500_nm": 72}, "structure": {"cell": {"a": 2.814, "c": 48.07}, "sites": [["Zn", "6c", 0, 0, 0.4293], ["Ga", "3a", 0, 0, 0], ["Al", "6c", 0, 0, 0.1426], ["Al", "6c", 0, 0, 0.2841]], "relaxed_in": "r²SCAN", "starting_structure": "a calculated one from the Alexandria database"}, "ground_state": {"method": "r²SCAN", "program": "dft", "energy_above_hull_meV_per_atom": 50, "magnetic_order": "none"}, "notes_on_the_results": {"notes": ["The free electrons' plasma energy is 10.56 eV (10.4 across c and 10.9 along c). With the transitions between bands, the lowest plasmon lies at 14.87 eV, where the mean ε₁ rises through zero and ε₂, with the free electrons' part, is 0.24.", "The mean ε₂ of the transitions between bands is already over 1 at 0.3 eV, the lowest energy that is looked at, so no onset is given. A clear window, in which it stays under 1 just above the plasmon, is looked for only where the plasmon lies under 5 eV.", "The absorption of a small sphere of it in water has no strong, clear peak between 0.5 and 5 eV, but rises to 25 μm² per μm³ by 5 eV. The sphere's plasmon needs ε₁ near −3.5 and a small ε₂."]}, "run_times": {"this_property": ["r²SCAN single point with independent-particle optics (7 atoms, 625 k-points, 62 bands, k·p interpolation between the k-points): 85 s on 4 vCPUs (AMD EPYC)."]}}